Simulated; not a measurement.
{"fragment": "Al(CH3)ClI", "formula": "AlCH3ClI", "face": "γ-TiAl(110)", "about": "Part of a network of reactions for the thermal atomic layer deposition of TiAl on itself. The slab was cut from the crystal at rev-vdW-DF2's lattice (a = 2.808, c = 4.064 Å), and is 8.4 Å thick, with its lowest 57% of atoms held and Al outermost. Its indices are those of the usual four-atom cell, whose a is √2 times that one. In rev-vdW-DF2 it had the lowest surface energy, by only 1 to 3%, of 8 endings of 5 low-index faces that aren't polar, each in its smallest cell, at chemical potentials midway between those of the film's equilibria with its two neighbouring solids. In rev-vdW-DF2's tests of this slab with Cl, CO and an adatom, a finer k-mesh than the energies' moved an energy of adsorption by up to 0.02 eV (1.3%), a wider cell (where the site was the same) by 0.02 eV (1.4%), and more held layers by 0.09 eV (6.0%), where the percentages are of those energies' mean size. The film is taken to be this form of the crystal, though it may grow in another, or be amorphous. The clean slab has no moment in rev-vdW-DF2, but r²SCAN+rVV10 has a magnetic state that is 5 meV an atom lower, which isn't used.", "method": "Plane-wave PAW DFT. rev-vdW-DF2 made the structures and vibrations, from starts that learned potentials proposed, and r²SCAN+rVV10, optB88-vdW and RPBE are single points on those structures. optB88-vdW is close kin to rev-vdW-DF2, so their agreement shows little, and RPBE has no dispersion, so it binds large fragments too weakly. A star marks what is adsorbed. Each fragment is alone in its cell on a clean face, where a film that grows is crowded and rough. Energies are electronic, with no zero-point energy unless they say so. The slab is Al48Ti36, with its lowest 48 atoms held, in a cell of 1.37 nm² by 25 Å, with a dipole correction. Its k-mesh is 2×2 shifted for structures and 3×3 for energies, which are extrapolated from a Gaussian smearing of 0.2 eV. Each energy had a search for lower electronic states. rev-vdW-DF2's also tested for a magnet, and the other methods have spin only where it found one. Free molecules and solids were relaxed in rev-vdW-DF2 too, in cells and meshes of their own, and each method has one cutoff for them and the slab. Atoms count as bonded within 1.22 times the sum of their covalent radii plus 0.1 Å, and hollows of different stacking aren't told apart. Wavenumbers are with the slab held still, so by the reduced mass the stretch of a bond to one of its atoms is too low, by up to about half where that atom is much the lighter.", "search": "The learned potential PET-MAD relaxed 112 starts, which were made by docking it at random sites. It then tried 64 changes to the lowest. Another learned potential relaxed 144 more starts. DFT relaxed 5 of the proposed structures.", "known_errors": ["Against 9 binding energies of H, O and small molecules on Ru, Rh and Ir, derived from measurements, the mean absolute error was 0.33 eV (29% of the mean size) in rev-vdW-DF2, 0.49 (43%) in r²SCAN+rVV10, 0.33 (29%) in optB88-vdW and 0.29 (25%) in RPBE. In rev-vdW-DF2, all of them were too strong. RPBE's error is mostly that of NH₃ and two alkanes, which it binds too weakly or not at all. In rev-vdW-DF2, 7 differences between them of over 0.2 eV (0.61 on average) were 25% off, and 100% had the right sign. So rev-vdW-DF2 missed our pass mark (0.2 eV and 25%, with differences under 50% off and 85% right in sign). Trends between faces are barely tested. No measured case had a halogen, a precursor or a large ligand, or was on Mo or a compound.", "In all 26 whole reactions that were checked against tabulated enthalpies (of metal halides, carbonyls and RuO₄), all four methods put the way from the gaseous precursor to the film too far uphill, by a mean 1.6 to 1.9 eV a molecule (47% to 57% of the mean size). Their spread doesn't show this error, and how it's shared among the steps is unknown.", "A random 75 early fragments were searched again, about three times as hard and from another seed. In rev-vdW-DF2 that found a state over 0.1 eV lower (3% of a mean formation energy) in 6 of them, by at most 0.8 eV. The larger ones among them had had about 50 to 65 starts on PET-MAD, where later ones have 112."], "first_starts_that_became_something_else_on_PET-MAD": {"Al(CH3)Cl* + I*": 42, "Al(CH3)I* + Cl*": 2, "AlClI* + CH3*": 1}, "adsorption_energy_eV": {"reaction": "Al(CH3)ClI(g) → Al(CH3)ClI*", "rev-vdW-DF2": -1.82, "r²SCAN+rVV10": -1.95, "optB88-vdW": -1.82, "RPBE": -0.98, "range": "0.97 eV, 59% of their mean size (0.13 eV without RPBE)", "signs": "agree"}, "formation_energy_eV": {"reaction": "Al(solid) + CH4(g) + HCl(g) + HI(g) → Al(CH3)ClI* + 1.5 H2(g)", "rev-vdW-DF2": -3.23, "r²SCAN+rVV10": -3.38, "optB88-vdW": -3.46, "RPBE": -2.31, "range": "1.15 eV, 37% of their mean size (0.23 eV without RPBE)", "signs": "agree"}, "desorption": {"about": "Whole, by detailed balance with an ideal gas, assuming that every collision sticks with no barrier, on 15 sites a nm². It may react sooner. The adsorbate's atoms vibrate harmonically on a rigid slab, with imaginary modes and those under 50 cm⁻¹ raised to that, which understates the entropy of what is loosely bound.", "°C": [200, 300, 400], "rev-vdW-DF2_zero_point_change_on_adsorbing_eV": 0.0, "free_energy_of_adsorption_at_10_Pa_eV": {"rev-vdW-DF2": [-0.45, -0.17, 0.1], "r²SCAN+rVV10": [-0.58, -0.3, -0.03], "optB88-vdW": [-0.45, -0.17, 0.1], "RPBE": [0.39, 0.66, 0.93]}, "log10_rate_constant_per_s": {"rev-vdW-DF2": [-1.0, 2.2, 4.4], "r²SCAN+rVV10": [-2.4, 1.1, 3.5], "optB88-vdW": [-1.0, 2.2, 4.4], "RPBE": [7.9, 9.5, 10.7], "range": [10.3, 8.4, 7.2], "range_without_RPBE": [1.4, 1.1, 0.9]}}, "in_rev-vdW-DF2": {"bonded": "Al to 4 Al and 1 Ti; Cl to 1 Al; I to 1 Al", "bonds_to_the_slab_Å": {"Al1–Ti(s)": [2.79], "Al1–Al(s)": [2.91, 2.92, 2.99, 3.01], "Cl6–Al(s)": [2.33], "I7–Al(s)": [2.71]}, "own_bonds_Å": {"Al1–C2": 1.98, "C2–H3": 1.1, "C2–H4": 1.1, "C2–H5": 1.1, "Al1–Cl6": 2.42, "Al1–I7": 2.91}, "bader_charge_e": -1.05, "bader_charges_e": {"Al1": 1.27, "C2": -0.69, "H3": -0.01, "H4": -0.02, "H5": 0.01, "Cl6": -0.88, "I7": -0.71}, "work_function_eV": {"clean": 4.29, "with_it": 4.73}, "d_band_centre_of_the_bonded_atoms_when_clean_eV": 1.13, "largest_move_of_a_slab_atom_Å": 0.18, "wavenumbers_cm-1": "19 37 57 88 95 111 132 142 165 177 206 274 600 637 660 1168 1383 1385 2914 2984 3010", "structure_Å": "Al1 0.00 0.00 1.58; C2 -0.07 1.40 2.98; H3 -1.04 1.93 2.97; H4 0.72 2.15 2.82; H5 0.06 0.96 3.98; Cl6 1.80 -1.34 2.47; I7 -2.04 -1.64 2.86; Ti(s) -0.01 -0.01 -1.20; Al(s) 2.10 -1.41 0.16; Al(s) -2.12 -1.40 0.16; Al(s) 2.07 1.42 -0.04; Al(s) -2.10 1.42 -0.03"}, "doubts": ["Some of these results are doubtful; see the notes after them."], "notes_on_the_results": {"doubts": ["In DFT 2 of its 5 starts didn't stay whole, and the lowest of those became Al(CH3)Cl* + I*, so this minimum may be a high and short-lived one, whose energy is no guide to how strongly the face binds it."]}, "run_times": ["a search for a fragment's poses with the learned potential PET-MAD (91 atoms): 591 s on 16 vCPUs (Intel Xeon).", "relaxations with a learned potential, and not DFT (91 atoms): 18 s on one shared H100.", "rev-vdW-DF2 relaxation of a slab, 6 runs (84 to 91 atoms): 24 to 302 s each on 16 vCPUs (AMD EPYC, Intel Xeon).", "rev-vdW-DF2 single point on a slab, with a search for lower electronic states, 3 runs (84 to 91 atoms): 22 to 805 s each on 16 vCPUs (AMD EPYC, Intel Xeon).", "r²SCAN+rVV10 single point on a slab, with a search for lower electronic states, 2 runs (84 to 91 atoms): 85 to 211 s each on 16 vCPUs (AMD EPYC, Intel Xeon).", "optB88-vdW single point on a slab, with a search for lower electronic states, 2 runs (84 to 91 atoms): 35 to 49 s each on 16 vCPUs (AMD EPYC).", "RPBE single point on a slab, with a search for lower electronic states, 2 runs (84 to 91 atoms): 26 to 129 s each on 16 vCPUs (AMD EPYC, Intel Xeon).", "rev-vdW-DF2 force constants of an adsorbate by finite differences in the DFT code, 2 runs (91 atoms): 325 to 410 s each on 16 vCPUs (AMD EPYC, Intel Xeon)."]}